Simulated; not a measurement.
{"formula": "BaV2O6·H2O", "space_group": "P2_12_12_1", "property": "relaxed structure and ground state", "method": {"name": "PBE+D3", "program": "dft", "in_general": "The crystal is relaxed with density functional theory in a plane-wave PAW code, using PBE+D3, with spin. That is PBE, a GGA functional, with the D3(BJ) correction for dispersion forces. DFT starts from a learned potential's guess (PET-MAD or PET-OMat) where that lies near the starting structure, and from the starting structure too where the guess goes far. A few collinear magnetic orders are tried wherever a moment survives, and the relaxation keeps the starting symmetry unless such an order lowers it. All this is at 0 K, for perfectly ordered crystals, without zero-point energy, spin–orbit coupling or a Hubbard U."}, "values": {"volume_Å3_per_atom": 13.67, "density_g_per_cm3": 3.57, "formation_energy_eV_per_atom": -2.242, "band_gap_eV": 3.11, "least_direct_gap_eV": 3.14, "magnetic_order": "none"}, "structure": {"cell": {"a": 7.395, "b": 9, "c": 9.861}, "sites": [["Ba", "4a", 0.2303, 0.1067, 0.4691], ["V", "4a", 0.0271, 0.7726, 0.677], ["V", "4a", 0.213, 0.4983, 0.4878], ["O", "4a", 0.0048, 0.2358, 0.6605], ["O", "4a", 0.0506, 0.5975, 0.5898], ["O", "4a", 0.0906, 0.3816, 0.3933], ["O", "4a", 0.0926, 0.8603, 0.344], ["O", "4a", 0.1485, 0.6035, 0.0793], ["O", "4a", 0.1686, 0.3722, 0.8828], ["O", "4a", 0.2087, 0.8788, 0.6683], ["H", "4a", 0.0142, 0.8702, 0.2632], ["H", "4a", 0.1528, 0.7639, 0.3356]], "relaxed_in": "PBE+D3", "starting_structure": "one from the Crystallography Open Database (Avtamonova et al., Izvestiya Akademii Nauk SSSR, Neorganicheskie Materialy, 1988), to which we added H by geometry", "before_relaxation": {"space_group": "P2_12_12_1", "cell": {"a": 7.412, "b": 9.011, "c": 9.741}, "sites": [["Ba", "4a", 0.2448, 0.0999, 0.4794], ["V", "4a", 0.0343, 0.7667, 0.6771], ["V", "4a", 0.2296, 0.4954, 0.4953], ["O", "4a", 0.0089, 0.2387, 0.6584], ["O", "4a", 0.054, 0.5894, 0.5916], ["O", "4a", 0.118, 0.3785, 0.396], ["O", "4a", 0.125, 0.861, 0.321], ["O", "4a", 0.1341, 0.6052, 0.0925], ["O", "4a", 0.144, 0.3736, 0.8959], ["O", "4a", 0.2213, 0.8639, 0.6709], ["H", "4a", 0.0615, 0.8351, 0.2348], ["H", "4a", 0.1735, 0.7696, 0.3637]]}}, "notes_on_the_results": {"notes": ["Relaxed BaV₂O₆·H₂O: space group P2_12_12_1, 48 atoms in the primitive cell, 13.67 Å³ per atom, 3.57 g/cm³", "Neighbours: Ba has 10 O at 2.73 to 3.05 Å. V1 and V2 have 4 O at 1.64 to 1.80 Å [VO₄ tetrahedron, angles 105 to 114°]. O1, O3, O5 and O7 have 1 V at 1.64 to 1.67 Å and 2 Ba at 2.77 to 3.00 Å. O2 has 2 V at 1.80 Å (140° apart) and 1 Ba at 3.05 Å. O4 has 2 H at 0.98 and 0.99 Å (106° apart) and 1 Ba at 2.73 Å. O6 has 2 V at 1.79 and 1.80 Å (155° apart). H1 has 1 O at 0.99 Å, and faces 1 O at 1.73 Å (O–H···O 170°). H2 has 1 O at 0.98 Å, and faces 1 O at 1.86 Å (O–H···O 152°). The shortest V–V distance is 3.39 Å and Ba–V 3.53 Å.", "DFT ends in this structure both from the starting structure and from a learned potential's guess.", "Formation energy: −2.242 eV per atom, from bcc Ba (space group Im-3m), bcc V (space group Im-3m), O₂ molecules and H₂ molecules.", "Magnetism: no moments survive from a start with parallel spins.", "Band gap (PBE+D3): 3.11 eV, indirect, from Γ to the zone-boundary point k = (0.5, 0.5, 0). The least direct gap is 3.14 eV, at Γ. Here k is in the reciprocal axes of the conventional cell."]}, "run_times": {"this_calculation": ["The learned potential PET-OMat, first guess at the structure, which DFT may not use (48 atoms): 13 s on 4 vCPUs (Intel Xeon).", "PBE+D3 single point, 3 runs (48 atoms): from 19 s to 33 s (both of those: 3×3×3 k-mesh, spin-polarised) on 16 vCPUs, summing to 80 s.", "PBE+D3 relaxation, 2 runs (48 atoms): 24 s (3×3×3 k-mesh, 8 steps) and 27 s (12 k-points, 9 steps) on 16 vCPUs (AMD EPYC).", "PBE+D3 single point with band energies, 2 runs (48 atoms, 3×3×3 k-mesh): 16 s (bands at 15 k-points) and 36 s (bands at 48 k-points) on 16 vCPUs (AMD EPYC).", "s-dftd3, D3 dispersion energies at several volumes (48 atoms): 1 s on 4 vCPUs (Intel Xeon).", "Together these used 50 vCPU-minutes."]}}